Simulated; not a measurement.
{"formula": "Rb2HfTeO6", "space_group": "Fm-3m", "property": "orbital make-up of the electronic states", "method": {"name": "r²SCAN, with Löwdin's projections of the states", "program": "our DFT code", "known_error": "In our tests on 61 crystals, our DFT code and VASP agreed within 0.05 eV on a centre and 1 point on a share nine times in ten, but another choice of orbitals often changes a share by 10 to 60% of itself, and typically moves a centre by 0.1 eV, or by 0.3 for an early metal's d and 0.7 for a metal's p."}, "notes": ["Our DFT code projects the states on free atoms' orbitals, made orthogonal by Löwdin's method, and our own script averages over energy, so counts and shares are approximate.", "A shell's centre is the mean energy of the middle 80% of its filled states, over all its element's atoms, and its marks are the means around their 10% and 90% points. Its count includes its share of the bonds, so a formally empty shell has one too.", "What a shell has below the lowest energy that is counted, as in the 2s bands of N, O and F, is left out, so its count can be short.", "Energies are from the valence-band top, and states are counted down to −12 eV, or −17 for Rb 4p and Te 5s. A shell may have gaps between its marks, so its centre is a mean and needn't be a level. Weight in a distant band can pull a mark far out, and the centre too.", "The shares of the highest filled and the lowest empty state are means over any states that are degenerate with them. Those within 0.3 eV can differ, since a flatter band nearby can outweigh that state.", "The rest of the states lies in shells that aren't named, such as most elements' outer s, or in no orbital, as between the atoms. Most metals' empty p shells aren't projected on, so their neighbours' counts and shares take in part of that weight.", "These states are calculated without spin–orbit coupling, which would split Hf 5d, Rb 4p and Te 5p.", "The remaining notes are on the crystal's structure and ground state.", "The gap in r²SCAN is typically 20 to 30% too narrow, by our tests."], "values": {"filled_shells": {"Rb 4p": {"electrons_per_atom": 5.9, "centre_eV": -8.07, "lower_mark_eV": -8.3, "upper_mark_eV": -6.4}, "Hf 5d": {"electrons_per_atom": 1.8, "centre_eV": -3.26, "lower_mark_eV": -7.4, "upper_mark_eV": -1.6}, "Te 5s": {"electrons_per_atom": 0.7, "centre_eV": -9.58, "lower_mark_eV": -10.0, "upper_mark_eV": -9.3}, "Te 5p": {"electrons_per_atom": 1.3, "centre_eV": -5.47, "lower_mark_eV": -6.5, "upper_mark_eV": -4.2}, "O 2p": {"electrons_per_atom": 5.1, "centre_eV": -2.09, "lower_mark_eV": -5.9, "upper_mark_eV": -0.5}}, "shares_within_0.3_eV_of_the_valence_band_top_percent": {"O 2p": 99, "the rest": 1}, "shares_within_0.3_eV_of_the_conduction_band_bottom_percent": {"O 2p": 31, "Te 5s": 30, "Hf 5d": 20, "the rest": 19}, "shares_of_the_highest_filled_state_percent": {"O 2p": 99, "the rest": 1}, "shares_of_the_lowest_empty_state_percent": {"Te 5s": 29, "O 2p": 28, "Hf 5d": 22, "the rest": 20}}, "structure": {"cell": {"a": 8.106}, "sites": [["Rb", "8c", 0.25, 0.25, 0.25], ["Hf", "4a", 0, 0, 0], ["Te", "4b", 0.5, 0.5, 0.5], ["O", "24e", 0.2597, 0, 0]], "relaxed_in": "r²SCAN", "starting_structure": "a calculated one from the Alexandria database"}, "ground_state": {"method": "r²SCAN", "program": "our DFT code", "energy_above_hull_meV_per_atom": 14, "magnetic_order": "none"}, "notes_on_the_results": {"notes": ["The highest energy at which Rb 4p holds most of the states is −7.75 eV, and the next band begins 1.50 eV above that."]}, "run_times": {"this_property": ["Our DFT code, r²SCAN single point with density of states (10 atoms, 6×6×6 k-mesh, 12×12×12 k-mesh for the density of states): 8 s on 16 vCPUs (Intel Xeon)."]}}